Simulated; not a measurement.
{"formula": "MgAg6Ge", "space_group": "P4/mmm", "property": "relaxed structure and formation energy", "method": {"name": "r²SCAN", "program": "dft", "known_error": "On alloys and other crystals with few anions or none in our tests, it missed measured formation enthalpies by 0.05 eV per atom and volumes by 1.5% on average. Its competing phases and elements may have used any of our builds. Put on one zero, their energies agreed within 0.13 meV per atom in nine of ten, but about one magnetic run in fifty ended in another state."}, "notes": ["A learned potential took the relaxation's first steps, and DFT finished it. No distortion of lower symmetry was looked for, except any that an order of spins or orbitals brings, so the crystal may be unstable against one.", "The hull is built from a list of measured and predicted phases of these elements, in the same method. Most of those were relaxed by a learned potential and then loosely by DFT, which in a few left the potential's cell as it was.", "In our tests the cohesive energies of 22 transition metals missed by 0.4 eV per atom on average, and a compound carries its elements' errors in proportion.", "The states at the Fermi level are averaged over about 0.1 eV.", "A label such as Ag1 counts that element's sites, in the structure's order.", "The formation energy is relative to hcp Mg, fcc Ag and diamond Ge.", "Our list of phases has no other structure of this formula, so none was compared."], "values": {"formation_energy_eV_per_atom": 0.018, "energy_above_hull_meV_per_atom": 83, "cohesive_energy_eV_per_atom": 2.83, "band_gap_eV": 0.0, "states_at_fermi_level_per_eV_per_atom": 0.32, "unenhanced_sommerfeld_coefficient_mJ_per_K2_per_mol_of_atoms": 0.75, "density_g_per_cm3": 8.87, "volume_Å3_per_atom": 17.41, "magnetic_order": "none", "dimensions_of_bonding": 3, "is_polar": false, "nearest_neighbours_Å": {"Ag–Ag": 2.88, "Ag–Ge": 2.89, "Mg–Ag": 2.89}, "neighbours": {"Mg": "12 Ag (4 at 2.89 and 8 at 2.92 Å) [cuboctahedron]", "Ag1": "2 Mg at 2.89 Å, 2 Ge at 2.89 Å and 8 Ag at 2.92 Å [cuboctahedron]", "Ag2": "8 Ag (2 at 2.88, 2 at 2.89 and 4 at 2.92 Å), 2 Mg at 2.92 Å and 2 Ge at 2.92 Å [cuboctahedron]", "Ge": "12 Ag (4 at 2.89 and 8 at 2.92 Å) [cuboctahedron]"}, "lowest_mixture_of_other_formulas": [{"formula": "Ag", "share_of_atoms": 0.75}, {"formula": "Mg2Ge", "space_group": "Fm-3m", "share_of_atoms": 0.188, "formation_energy_eV_per_atom": -0.351, "structure_is_from": "the Materials Project"}, {"formula": "Ge", "share_of_atoms": 0.062}], "energy_above_that_mixture_meV_per_atom": 83}, "structure": {"cell": {"a": 5.772, "c": 4.179}, "sites": [["Mg", "1a", 0, 0, 0], ["Ag", "2f", 0, 0.5, 0], ["Ag", "4k", 0.2495, 0.2495, 0.5], ["Ge", "1c", 0.5, 0.5, 0]], "relaxed_in": "r²SCAN", "before_relaxation": {"source": "a calculated one from the Alexandria database", "space_group": "P4/mmm", "cell": {"a": 5.847, "c": 4.21}, "sites": [["Mg", "1a", 0, 0, 0], ["Ag", "2f", 0, 0.5, 0], ["Ag", "4k", 0.249, 0.249, 0.5], ["Ge", "1c", 0.5, 0.5, 0]]}}, "notes_on_the_results": {"notes": ["No lower state came from starting with parallel spins."]}, "run_times": {"relaxation_and_ground_state": ["The learned potential PET-MAD, first guess at the structure, which DFT may not use (8 atoms): 10 s on 4 vCPUs (Intel Xeon).", "r²SCAN single point, 5 runs (8 atoms): from 8 s (216 k-points, light settings) to 14 s (576 k-points) on 4 vCPUs (AMD EPYC), summing to 59 s.", "r²SCAN relaxation (8 atoms, 300 k-points, 8 steps): 20 s on 4 vCPUs (AMD EPYC).", "r²SCAN single point with band energies (8 atoms, 300 k-points, bands at 163 k-points): 22 s on 4 vCPUs (AMD EPYC).", "Together these used 7.4 vCPU-minutes."]}}